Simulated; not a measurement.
{"formula": "SrPd3Ga4", "space_group": "P4/mmm", "property": "electric field gradients and quadrupole couplings", "method": {"name": "r²SCAN", "program": "our DFT code", "known_error": "In our tests on 74 crystals, 83 quadrupole couplings of various elements lay typically 10% from the measured ones, and within 25% four times in five, though small ones can be far off."}, "notes": ["The gradients are for atoms at rest. Vzz is the tensor's principal value of largest size. A coupling is the size of eQVzz/h, for the isotope's tabulated quadrupole moment Q (Stone, IAEA, INDC(NDS)-0833, 2021). A site's number counts its element's sites in the structure's order."], "caution": "Some of these results are doubtful; see the notes after them.", "values": {"sites": {"Sr": {"Vzz_1e21_V_per_m2": 3.54, "asymmetry": 0.0, "isotope": "87Sr", "quadrupole_coupling_size_MHz": 26.1, "highest_NQR_line_MHz": 4.35}, "Pd1": {"Vzz_1e21_V_per_m2": 2.52, "asymmetry": 0.0, "isotope": "105Pd", "quadrupole_coupling_size_MHz": 40.2, "highest_NQR_line_MHz": 12.0}, "Pd2": {"Vzz_1e21_V_per_m2": null}, "Ga": {"Vzz_1e21_V_per_m2": -2.62, "asymmetry": 0.37, "Vzz_axis": "along c (towards a neighbouring Ga)", "isotope": "69Ga", "quadrupole_coupling_size_MHz": 10.8, "highest_NQR_line_MHz": 5.54}}}, "structure": {"cell": {"a": 4.332, "c": 8.168}, "sites": [["Sr", "1a", 0, 0, 0], ["Pd", "1b", 0, 0, 0.5], ["Pd", "2h", 0.5, 0.5, 0.1697], ["Ga", "4i", 0, 0.5, 0.3285]], "relaxed_in": "r²SCAN", "starting_structure": "a calculated one from the Alexandria database"}, "ground_state": {"method": "r²SCAN", "program": "our DFT code", "energy_above_hull_meV_per_atom": 99, "magnetic_order": "none"}, "notes_on_the_results": {"notes": ["In 10²¹ V/m², Vzz comes out as +0.36 (asymmetry 0.00) at Pd2. That isn't given as a value, since it changes much with the k-points.", "By Löwdin's projections, Ga's p orbital along the axis of Vzz holds 0.75 electrons, and the two across it 0.65 each on average. These counts move charge from anions to cations, so they compare only between sites with like neighbours, and to about 0.03 electron. In our tests an imbalance of under 0.2 electron followed the gradient poorly.", "The gradient at Pd1 is what is left of large parts that cancel. In our repeats of gradients over 0.3 × 10²¹ V/m² that passed our other checks, our DFT code's and VASP's sizes differed by over a quarter at 3 of 36 sites of Pd and 12 of 55 of Pt.", "At Sr and Pd1, a coarser mesh of k-points may change the gradient by up to a quarter, or by 0.04 × 10²¹ V/m² where it is small."]}, "run_times": {"this_property": ["Our DFT code, r²SCAN single point with electric field gradients (8 atoms, 2,560 k-points): 12 s on 16 vCPUs (AMD EPYC).", "Our DFT code, r²SCAN single point with electric field gradients (8 atoms, 1,210 k-points): 26 s on 4 vCPUs (AMD EPYC).", "Our DFT code, r²SCAN single point (8 atoms, 576 k-points): 25 s on 4 vCPUs (AMD EPYC).", "Together these used 6.6 vCPU-minutes."]}}